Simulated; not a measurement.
{"what": "One He atom of 15 eV hits bare W(100), along the normal, as an ion from a plasma would", "aimed_at": "point 7 of an evenly scattered sequence", "series": "Other records change one of the energy, the projectile, the angle, the aim and the surface.", "method": "Born–Oppenheimer dynamics on r²SCAN forces from plane-wave PAW DFT in VASP, at a cutoff of 400 eV, with the PAW files W_sv_GW and He_GW, one k-point off Γ, Gaussian smearing of 0.2 eV and no dipole correction. Our script moved the atoms by velocity Verlet, with a varying time step. The slab was relaxed in r²SCAN, to forces of 0.04 eV/Å, and starts at rest, with no thermal or zero-point motion. The He arrives as a neutral atom with 15 eV far from the surface, and stands for an ion that has been neutralised on its way in. The atoms at the slab's back are on weak springs, with friction and a mass of at least 16 daltons, so that they take up the shock as a deep solid would. Atoms over 3.6 Å to the side of the first contact have a weaker friction, which takes up what would have spread sideways, unless the projectile has touched them or they're off their sites. Spin-polarised states are tried as atoms come loose, but only for H and for those with two or more unpaired electrons when free, and not always for fast ones, which can be taken out from 1 Å beyond a bond's length. If a trial's state is lower, and the atom or group that gains the moment is loose, that gets the difference back as motion, having been pulled back by too high a state. Otherwise the difference is lost. Whatever comes clear of the slab is taken out of the cell, and its energy is corrected for the rest of its way by calculating it and the slab apart. The run ends 60 fs after the last atom had 1 eV or was on its way out, or at a limit of time or steps. It goes on for up to 510 fs after the hardest collision while a halogen, or a projectile heavier than He, is driven in and most of the energy is potential, since it may then rebound. If a bond has changed, an atom other than H is over 2 Å from its place, or the slab has gained or lost an atom, it's then relaxed with its back held, which is a sudden quench.", "surface": "The slab was cut from the bulk crystal, with 7 atomic layers. The lowest 2 are held at the bulk's places. The cell is narrower than the usual one, in which the electrons converged too slowly. That should matter little, since He of this energy hardly moves W. For this impact it was thickened by 1.6 Å of its crystal. The cell is W₆₄, over 80 Å², and 11.1 Å thick. Here only 8 atoms count as its back, and the rest are free. In r²SCAN its top layer relaxed into the c(2×2) zigzag, with its atoms 0.28 Å to either side of their ideal places.", "known_errors": "This is one trajectory, and no yield or mean. The first collision changes smoothly with the aim and the energy, but what leaves and what damage stays can change wholly with a shift of a few tenths of an Å, as a real surface's vibrations would bring. The surface is undamaged, where one under a plasma is soon disordered. The electrons stay in their ground state, so an ion's neutralisation energy and any heating of the electrons are left out. Along the part of its path that lies no more than 1 Å outside the slab, Lindhard and Scharff's formula puts the projectile's loss to them at 0.7 eV (5% of its energy), which is only a rough guide for so slow an atom. The usual cells' sizes and frictions were tested with the learned potential NEP89 and a ZBL repulsion, on 780 impacts of Ar at 25 to 75 eV on 13 surfaces, against cells of about 800 to 1,500 atoms, which for the amorphous ones were wider but no deeper. The projectile's fate was the same in 97%, and the energy that it kept differed by a mean 0.4% of the impact's. Where either cell lost an atom off its top, both lost as many in about 70%. The counts of broken bonds differed by 28% of their mean. In r²SCAN this method passed our check against measured scattering and trapping of noble gases on Pt and W, which doesn't test damage or sputtering. For Xe of 4 to 14 eV on Pt(111), the 89 of 96 trajectories that left at the measured angles lost a mean 47% of their energy, against 53% measured at 800 K (Rettner, Barker and Bethune, Phys. Rev. Lett. 67, 2183 (1991), read off a later replot). Their mean error was 11% of the loss, and 34% of its larger changes, of which 94% had the right sign. That met the mark that we had set beforehand. Of He atoms of 8, 15 and 25 eV on W(100), in a narrower cell of 64 atoms with the c(2×2) reconstruction, 0 of 32, 4 of 32, 9 of 32 weren't reflected, which a thin slab and a short run overstate, against 1%, 6%, 20% measured (van Gorkum and Kornelsen, Radiat. Eff. 52, 25 (1980)). That met the mark that we had set beforehand.", "depths": "Depths count down from the host's top, which is the highest atom of its own elements in the slab at rest, outside any loose molecule, and are negative above that. Bonds are judged by distance.", "first_atoms_near_the_line_of_flight_in_r²SCAN": [{"atom": "W", "depth_Å": 0.0, "off_the_line_by_Å": 1.27, "bonded_to": "9 W", "its_shortest_bond_Å": 2.49, "Bader_charge_e": -0.11}, {"atom": "W", "depth_Å": 1.5, "off_the_line_by_Å": 1.01, "bonded_to": "13 W", "its_shortest_bond_Å": 2.49, "Bader_charge_e": 0.07}, {"atom": "W", "depth_Å": 3.1, "off_the_line_by_Å": 1.28, "bonded_to": "14 W", "its_shortest_bond_Å": 2.71, "Bader_charge_e": 0.02}, {"atom": "W", "depth_Å": 4.66, "off_the_line_by_Å": 0.99, "bonded_to": "14 W", "its_shortest_bond_Å": 2.72, "Bader_charge_e": 0.03}], "outcome_in_r²SCAN": "The He is reflected, and keeps 13.74 eV (91.6% of its energy). Nothing else leaves within 100 fs. No bond is left broken or new.", "the_trajectory_in_r²SCAN": {"fs": 100, "steps": 84, "the_projectile's_greatest_depth_Å": 0.41, "its_closest_approaches_Å": {"W": 1.16}, "what_came_clear": [{"what": "He", "through": "the top", "clear_after_fs": 37, "kinetic_energy_far_away_eV": 13.74, "degrees_from_the_normal": 19, "turned_by_degrees": 161, "cost_of_the_rest_of_its_way_when_taken_out_eV": 0.05}], "greatest_kinetic_energy_of_one_of_the_slab's_atoms_eV": {"W": {"in_the_trajectory": 0.9, "from_a_head-on_collision_of_two_free_atoms": 1.25}}, "where_the_energy_is_at_the_end_eV": {"the_motion_of_all_that_left": 13.74, "the_motion_of_all_that_stayed": 0.59, "potential_energy": 0.59, "taken_up_by_friction": 0.02, "lost_by_the_total's_error": 0.05}, "some_steps": {"columns": ["fs", "the projectile's depth, Å", "its kinetic energy, eV", "its nearest atom, Å", "the slab's kinetic energy, eV", "the potential energy, eV"], "rows": [[0.5, -3.27, 14.96, "W 3.51", 0.0, 0.04], [2.9, -2.62, 14.84, "W 2.91", 0.0, 0.15], [5.3, -1.97, 14.55, "W 2.35", 0.0, 0.45], [7.8, -1.32, 13.77, "W 1.83", 0.0, 1.24], [10.4, -0.68, 10.82, "W 1.45", 0.01, 4.19], [13.5, -0.07, 9.0, "W 1.48", 0.08, 5.93], [17.3, 0.41, 1.33, "W 1.16", 0.37, 13.43], [23.8, -0.71, 11.66, "W 2.18", 1.1, 2.3], [29.1, -1.94, 13.47, "W 2.55", 1.05, 0.53], [31.6, -2.56, 13.71, "W 2.94", 0.99, 0.34], [36.7, -3.79, 13.8, "W 3.93", 0.84, 0.37], [81.7, null, null, null, 0.35, 0.84]]}}, "the_hardest_collision": {"about": "The step with the greatest force on the projectile, before anything had left. Its potential energy counts from the slab at rest and the projectile far away, and is a single point in each method on r²SCAN's structures. ", "fs": 17.3, "depth_Å": 0.41, "nearest_atom": "W", "distance_Å": 1.16, "r²SCAN_force_eV_per_Å": 45.2, "the_projectile's_kinetic_energy_eV": 1.33, "potential_energy_eV": {"r²SCAN": 13.43, "r²SCAN+rVV10": 13.38, "PBEsol": 12.92, "RPBE": 13.85}, "the_methods'_spread": "0.93 eV, which is 6% of the impact's energy"}, "starting_structure": {"about": "36 atoms at and beneath the first contact, relaxed in r²SCAN. All places are in Cartesian Å, with x and y from the aim, and z from the host's top. The line of flight crosses x = y = 0 at z = 2.00.", "cell": [[0.0, 8.942, 0.0], [-8.942, -4.471, 0.0], [0.0, 0.0, 25.1]], "atoms": ["W 1.27 -0.08 0.00", "W -0.99 -1.76 0.00", "W -0.99 2.71 0.00", "W -3.20 -0.08 0.00", "W 3.48 -1.76 0.00", "W 3.48 2.71 0.00", "W 1.27 4.39 0.00", "W -3.20 4.39 0.00", "W -0.98 0.24 -1.50", "W 1.26 -2.08 -1.50", "W 1.26 2.40 -1.50", "W 3.49 0.24 -1.50", "W -3.21 -2.08 -1.50", "W -3.21 2.39 -1.50", "W -0.98 -4.23 -1.50", "W -5.45 0.24 -1.50", "W 1.26 0.19 -3.10", "W -0.97 -2.02 -3.10", "W -0.97 2.45 -3.10", "W -3.21 0.18 -3.10", "W 3.50 -2.02 -3.10", "W 3.50 2.45 -3.10", "W 1.26 -4.28 -3.10", "W -3.21 -4.29 -3.10", "W -0.97 0.20 -4.66", "W 1.27 -2.03 -4.66", "W 1.27 2.44 -4.66", "W 3.50 0.20 -4.66", "W -3.20 -2.03 -4.66", "W -3.20 2.44 -4.66", "W -0.97 -4.27 -4.66", "W -5.44 0.20 -4.66", "W 1.27 0.20 -6.27", "W -0.97 -2.03 -6.27", "W -0.97 2.44 -6.27", "W -3.20 0.20 -6.27"]}, "run_times": ["r²SCAN relaxation in VASP, 3 runs (64 atoms): 2,251 to 3,655 s each on 32 vCPUs (AMD EPYC).", "single points of a free atom or molecule in VASP, in several spin states (r²SCAN) (1 atoms): 33 s on 16 vCPUs (AMD EPYC).", "a leg of a r²SCAN trajectory in VASP (65 atoms): 6,603 s on 32 vCPUs (Intel Xeon).", "single points in VASP (r²SCAN, r²SCAN+rVV10, PBEsol, RPBE), 2 runs (64 to 65 atoms): 1,267 to 1,292 s each on 32 vCPUs (Intel Xeon).", "single points of a free atom or molecule in VASP, in several spin states (r²SCAN, r²SCAN+rVV10, PBEsol, RPBE) (1 atoms): 79 s on 16 vCPUs (AMD EPYC).", "r²SCAN single point in VASP, with Bader's charges by critic2 (64 atoms): 726 s on 32 vCPUs (Intel Xeon)."]}